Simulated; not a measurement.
{"formula": "Na3Ca2TaS6", "space_group": "C2/m", "property": "spin–orbit splittings at the band edges", "method": {"name": "r²SCAN with spin–orbit coupling", "program": "dft", "known_error": "In our tests on 11 semiconductors with no atom heavier than tellurium, r²SCAN's split-off energies were typically 5% under the measured ones (in Carrier and Wei, arXiv:cond-mat/0403409), while its gaps are usually too narrow, and its spin splittings have had only one test against measurement (Sakano et al., arXiv:1205.3005)."}, "notes": ["The bands, and so the gap, were made self-consistent with spin–orbit coupling, with no atom moved.", "The crystal has an inversion, which with time reversal keeps every level twofold, so no band's spins are split.", "Coordinates of k are in the reciprocal axes of the conventional cell.", "The remaining notes are on the crystal's structure and ground state.", "The gap in r²SCAN is typically 20 to 30% too narrow, by our tests."], "structure": {"cell": {"a": 6.781, "b": 11.745, "c": 6.913, "beta": 109.35}, "sites": [["Na", "2a", 0, 0, 0], ["Na", "4g", 0, 0.3312, 0], ["Ca", "4h", 0, 0.1667, 0.5], ["Ta", "2d", 0, 0.5, 0.5], ["S", "4i", 0.2764, 0, 0.7192], ["S", "8j", 0.2241, 0.3504, 0.7232]], "relaxed_in": "r²SCAN", "starting_structure": "a calculated one from the Alexandria database"}, "values": {"r²SCAN_gap_without_the_coupling_eV": 1.84, "r²SCAN_gap_with_the_coupling_eV": 1.76, "valence_top_at": "Γ", "conduction_bottom_at": "zone-boundary point k = (0.5, 0.5, −0.5)", "valence_spin_splitting_meV": 0, "valence_spin_splitting_coefficient_α_eV_Å": 0, "conduction_spin_splitting_meV": 0, "conduction_spin_splitting_coefficient_α_eV_Å": 0}, "ground_state": {"method": "r²SCAN", "program": "dft", "energy_above_hull_meV_per_atom": 17, "magnetic_order": "none"}, "notes_on_the_results": {"notes": ["Without the coupling, the valence edge at Γ has three levels within 138 meV. With it, the second pair of levels there lies 64 meV lower than the first, and the third 209 meV lower. The closest fit to one threefold level has a split-off energy of 132 meV. That doesn't count as a value, since without the coupling another level lies 615 meV lower, and the coupling here may be strong enough to mingle the two.", "Without the coupling, the conduction edge isn't a threefold level that lies clear of the other bands, so it gets no split-off energy."]}, "run_times": {"this_property": ["r²SCAN+SOC single point with band energies (12 atoms, 36 k-points, with a search for the band edges over many further k-points): 16 s on 16 vCPUs (Intel Xeon)."]}}